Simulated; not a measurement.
{"formula": "Hg2CdTeSe2", "space_group": "Cmc2_1", "property": "orbital make-up of the electronic states", "method": {"name": "r²SCAN+rVV10, with Löwdin's projections of the states", "program": "our DFT code", "known_error": "In our tests on 61 crystals, our DFT code and VASP agreed within 0.05 eV on a centre and 1 point on a share nine times in ten, but another choice of orbitals often changes a share by 10 to 60% of itself, and typically moves a centre by 0.1 eV, or by 0.3 for an early metal's d and 0.7 for a metal's p."}, "notes": ["Our DFT code projects the states on free atoms' orbitals, made orthogonal by Löwdin's method, and our own script averages over energy, so counts and shares are approximate.", "A shell's centre is the mean energy of the middle 80% of its filled states, over all its element's atoms, and its marks are the means around their 10% and 90% points. Its count includes its share of the bonds, so a formally empty shell has one too.", "In our tests against measurement (in arXiv:1505.05245 and arXiv:2007.11150), r²SCAN put the d states of Zn and Cd 1.6 to 3.2 eV too high.", "Energies are from the Fermi level, and states are counted down to −17 eV. A shell may have gaps between its marks, so its centre is a mean and needn't be a level. Weight in a distant band can pull a mark far out, and the centre too.", "Densities of states are of both spins, and are converged to about 5%, except beside narrow peaks and in dips. Those at the Fermi level are averaged over about 0.1 eV, so beside a steep edge they take in its tail.", "The rest of the states lies in shells that aren't named, such as most elements' outer s, or in no orbital, as between the atoms. Most metals' empty p shells aren't projected on, so their neighbours' counts and shares take in part of that weight.", "These states are calculated without spin–orbit coupling, which would split Hg 5d, Se 4p and Te 5p."], "caution": "The crystal's structure or ground state is in some doubt; see the notes after the results.", "values": {"filled_shells": {"Hg 5d": {"electrons_per_atom": 10.0, "centre_eV": -6.67, "lower_mark_eV": -7.0, "upper_mark_eV": -5.6}, "Cd 4d": {"electrons_per_atom": 10.0, "centre_eV": -8.37, "lower_mark_eV": -8.5, "upper_mark_eV": -8.2}, "Te 5s": {"electrons_per_atom": 1.9, "centre_eV": -11.03, "lower_mark_eV": -11.3, "upper_mark_eV": -7.1}, "Te 5p": {"electrons_per_atom": 5.0, "centre_eV": -2.09, "lower_mark_eV": -5.3, "upper_mark_eV": -0.7}, "Se 4p": {"electrons_per_atom": 5.0, "centre_eV": -2.51, "lower_mark_eV": -6.0, "upper_mark_eV": -0.9}}, "states_at_the_fermi_level_per_eV_per_atom": 0.002, "mean_states_per_eV_per_atom_in_ranges_from_the_fermi_level": {"−1.5 to 0 eV": 0.64, "−0.3 to 0 eV": 0.12, "0 to 0.3 eV": 0.0, "0 to 1.5 eV": 0.015}, "shares_at_the_fermi_level_percent": {"Se 4p": 56, "Te 5p": 32, "Hg 5d": 8, "Cd 4d": 2, "the rest": 2}, "states_at_the_fermi_level_per_eV_per_atom_of_its_element": {"Hg 5d": 0.0, "Cd 4d": 0.0, "Te 5s": 0.0, "Te 5p": 0.003, "Se 4p": 0.003}}, "structure": {"cell": {"a": 13.253, "b": 7.657, "c": 7.261}, "sites": [["Hg", "8b", 0.1714, 0.1624, 0], ["Cd", "4a", 0, 0.3137, 0.4726], ["Te", "4a", 0, 0.3329, 0.861], ["Se", "8b", 0.1694, 0.1632, 0.3675]], "relaxed_in": "r²SCAN+rVV10", "starting_structure": "a calculated one from the Alexandria database"}, "ground_state": {"method": "r²SCAN+rVV10", "program": "our DFT code", "energy_above_hull_meV_per_atom": 43, "magnetic_order": "none"}, "notes_on_the_results": {"notes": ["Within 1.5 eV of the Fermi level the density of states, per eV and atom and averaged over about 0.1 eV, is highest (1.20) at −1.10 eV. It stays above half of that from −2.48 to −0.73 eV, which reaches beyond those 1.5 eV. Unaveraged, it is under 0.002, as in a gap or a very light band, from about −0.02 to +0.43 eV.", "The remaining notes are on the crystal's structure and ground state.", "The ground state's bands, in r²SCAN+rVV10, touch or overlap only slightly, and that functional can close a real gap."]}, "run_times": {"this_property": ["Our DFT code, r²SCAN+rVV10 single point with density of states (12 atoms, 180 k-points, 900-point k-mesh for the density of states): 83 s on 16 vCPUs (AMD EPYC)."]}}